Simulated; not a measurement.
{"formula": "KTlPbSe2", "space_group": "C2/m", "property": "relaxed structure and formation energy", "method": {"name": "r²SCAN+rVV10", "program": "dft"}, "notes": ["The values with spin–orbit coupling rest on a further run, with no atom moved. All the others leave it out. In our tests on four compounds of Pb, formation energies lay 0.12 eV per atom below measured enthalpies on average without the coupling, and 0.03 below with it.", "The hull is built from a list of measured and predicted phases of these elements, in the same method. Most of those were relaxed by a learned potential and then loosely by DFT, which in a few left the potential's cell as it was.", "Without spin–orbit coupling, which lowers free atoms of Tl, Pb, Bi and Po, the cohesive energy is too high.", "A label such as Se1 counts that element's sites, in the structure's order.", "The formation energy is relative to bcc K, hcp Tl, fcc Pb and trigonal Se.", "Our list of phases has no other structure of this formula, so none was compared.", "Without spin–orbit coupling, the gap in r²SCAN+rVV10 of a compound of Pb, Bi or Po can be far wider than the real one, as it is in PbTe and Bi₂Te₃.", "With spin–orbit coupling a gap in r²SCAN+rVV10 is usually too narrow, so it needn't be nearer the real one than the gap without."], "values": {"formation_energy_eV_per_atom": -0.745, "energy_above_hull_meV_per_atom": 73, "cohesive_energy_eV_per_atom": 3.1, "band_gap_eV": 1.01, "gap_is_direct": false, "least_direct_gap_eV": 1.13, "density_g_per_cm3": 6.09, "volume_Å3_per_atom": 33.19, "magnetic_order": "none", "formation_energy_with_spin_orbit_eV_per_atom": -0.693, "band_gap_with_spin_orbit_eV": 0.81, "least_direct_gap_with_spin_orbit_eV": 1.0, "dimensions_of_bonding": 3, "is_polar": false, "nearest_neighbours_Å": {"Pb–Se": 2.79, "Tl–Se": 2.88, "K–Se": 3.28}, "neighbours": {"K": "5 Se at 3.28 to 3.41 Å and 2 Tl at 3.67 Å [KSe₅ trigonal bipyramid]", "Tl": "5 Se (1 at 2.88, 2 at 3.40 and 2 at 3.53 Å), 1 Pb at 3.64 Å and 2 K at 3.67 Å [1 more Se at 4.06 Å]", "Pb": "4 Se (1 at 2.79, 1 at 2.98 and 2 at 2.99 Å) and 1 Tl at 3.64 Å [PbSe₄, with angles of 96, 101, 113 and 127°]", "Se1": "3 Tl (1 at 2.88 and 2 at 3.53 Å), 2 Pb at 2.99 Å and 2 K at 3.28 and 3.41 Å", "Se2": "2 Pb at 2.79 and 2.98 Å (84° apart), 3 K (2 at 3.33 and 1 at 3.34 Å) and 2 Tl at 3.40 Å"}, "shortest_distances_of_other_pairs_Å": {"K–Pb": 3.83, "Pb–Pb": 3.87}, "lowest_mixture_of_other_formulas": [{"formula": "K2Pb2Se3", "space_group": "Fdd2", "share_of_atoms": 0.7, "formation_energy_eV_per_atom": -0.986, "structure_is_from": "our own calculations"}, {"formula": "Tl2Se", "space_group": "P3", "share_of_atoms": 0.3, "formation_energy_eV_per_atom": -0.424, "structure_is_by_analogy": true}], "energy_above_that_mixture_meV_per_atom": 73}, "structure": {"cell": {"a": 16.142, "b": 5.348, "c": 8.829, "beta": 119.44}, "sites": [["K", "4i", 0.1228, 0, 0.298], ["Tl", "4i", 0.2534, 0, 0.7962], ["Pb", "4i", 0.4413, 0, 0.249], ["Se", "4i", 0.1196, 0, 0.9235], ["Se", "4i", 0.3581, 0, 0.4616]], "relaxed_in": "r²SCAN+rVV10", "before_relaxation": {"source": "a calculated one from the Alexandria database", "space_group": "C2/m", "cell": {"a": 17.145, "b": 5.324, "c": 9.164, "beta": 120.92}, "sites": [["K", "4i", 0.1245, 0, 0.2932], ["Tl", "4i", 0.2444, 0, 0.7972], ["Pb", "4i", 0.4413, 0, 0.2602], ["Se", "4i", 0.1144, 0, 0.9199], ["Se", "4i", 0.3604, 0, 0.4677]]}}, "notes_on_the_results": {"notes": ["DFT reaches this structure both by itself and after a learned potential has taken the relaxation's first steps. No distortion of lower symmetry was looked for, except any that an order of spins or orbitals brings, so the crystal may be unstable against one.", "Through its 5 Se, Tl shares edges with 4 Tl and 3 Pb, and corners with 4 Pb. Through its 4 Se, Pb shares edges with 3 Tl and 1 Pb, and corners with 4 Tl and 2 Pb (Pb–Se–Pb 127°). That count leaves out K.", "No moments survive from a start with parallel spins.", "The band gap is indirect, from a point near k = (0.06, 0.49, −0.43) to a point near k = (1.01, 0.36, −0.47). At their nearest, the two edges' k-points lie 0.19 Å⁻¹ apart. The least direct gap lies at a point near k = (0, 0.5, 0.5). Here k is in the reciprocal axes of the conventional cell."], "on_the_method": {"known_error": "On compounds with a large volume per atom in our tests, it missed measured formation enthalpies by 0.06 eV per atom and volumes by 1.7% on average. Its competing phases and elements may have used any of our builds. Put on one zero, their energies agreed within 0.13 meV per atom in nine of ten, but about one magnetic run in fifty ended in another state."}}, "run_times": {"relaxation_and_ground_state": ["The learned potential PET-MAD, first guess at the structure, which DFT may not use (10 atoms): 10 s on 4 vCPUs (AMD EPYC).", "r²SCAN+rVV10 single point, 3 runs (10 atoms): from 9 s (24 k-points) to 15 s (36 k-points, spin-polarised) on 4 vCPUs (Intel Xeon), summing to 39 s.", "r²SCAN+rVV10 single point (10 atoms, 120 k-points): 7 s on 16 vCPUs (Intel Xeon).", "r²SCAN+rVV10 relaxation, 3 runs (10 atoms): from 7 s (36 k-points, 4 steps) to 17 s (36 k-points, 14 steps) on 16 vCPUs (Intel Xeon), summing to 33 s.", "r²SCAN+rVV10 relaxation (10 atoms, 24 k-points, 2 steps): 9 s on 4 vCPUs (Intel Xeon).", "r²SCAN+rVV10 single point with band energies, 2 runs (10 atoms, 36 k-points): 5 s (bands at 49 k-points) and 12 s (bands at 87 k-points) on 16 vCPUs (Intel Xeon).", "r²SCAN+rVV10 single point with band energies (10 atoms, 36 k-points, bands at 30 k-points): 18 s on 4 vCPUs (Intel Xeon).", "r²SCAN+rVV10+SOC single point with band energies, 2 runs (10 atoms, 24 k-points): 10 s (bands at 13 k-points) and 27 s (with a search for the band edges over many further k-points) on 16 vCPUs (Intel Xeon).", "Together these used 30 vCPU-minutes."]}}